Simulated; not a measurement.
{"formula": "K3NpF6", "space_group": "P2_1/c", "property": "Bader charges", "method": {"name": "r²SCAN+U (U = 1 eV on Np), with Bader's analysis of the density", "program": "our DFT code", "known_error": "In our tests on over 100 crystals, our DFT code's and VASP's mean charges of an element differed by 0.01 e in the median, and by about 0.3 e at most, in perchlorates, where our DFT code's match a calculation with all the electrons."}, "notes": ["A Bader charge is not an oxidation state: in a salt it's usually smaller, and in an alloy it also counts how the atoms share the space.", "Our own script averages the atoms' charges, and gives any maximum of the density on a bond between two like atoms of a non-metal or metalloid to those atoms.", "The values leave out spin–orbit coupling.", "The remaining notes are on the crystal's structure and ground state.", "The ground state's moments on neptunium are the spins alone, without the orbital moments that spin–orbit coupling brings. The real moments on neptunium, and their order, may be quite different, or they may vanish.", "With spin–orbit coupling a gap in r²SCAN+U is usually too narrow, so it needn't be nearer the real one than the gap without.", "r²SCAN+U can choose the wrong magnetic order, or give one to a crystal that really has none."], "caution": "The crystal's structure or ground state is in some doubt; see the notes after the results.", "values": {"mean_charges_e": {"K": 0.89, "Np": 2.31, "F": -0.83}, "mean_basin_volumes_Å3": {"K": 20.2, "Np": 19.9, "F": 18.8}}, "structure": {"cell": {"a": 6.422, "b": 6.664, "c": 10.912, "beta": 122.73}, "sites": [["K", "2a", 0, 0, 0], ["K", "4e", 0.2107, 0.0576, 0.7387], ["Np", "2d", 0.5, 0, 0.5], ["F", "4e", 0.1539, 0.1835, 0.4411], ["F", "4e", 0.2293, 0.7291, 0.4115], ["F", "4e", 0.4013, 0.074, 0.2665]], "relaxed_in": "r²SCAN+U (U = 1 eV on Np)", "starting_structure": "a calculated one from the Alexandria database"}, "ground_state": {"method": "r²SCAN+U", "program": "our DFT code", "energy_above_hull_meV_per_atom": 55, "magnetic_order": "ferromagnetic", "kind_of_order_is_decided_in_this_method": false}, "notes_on_the_results": {"notes": ["The remaining notes are on the crystal's structure and ground state.", "The magnetic order is undecided, since the lowest states are too close to rank with confidence.", "The gap depends on the order: in r²SCAN+U and on the same k-points, another state, with opposed spins and no net moment, has a gap that is 0.06 eV wider."]}, "run_times": {"this_property": ["Our DFT code, r²SCAN+U single point with Bader charges (20 atoms, 96 k-points, spin-polarised): 27 s on 16 vCPUs (AMD EPYC)."]}}